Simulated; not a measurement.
{"formula": "Sr3Pd6Sb5", "space_group": "Pmmn", "property": "plasma frequency and Fermi velocity", "method": {"name": "r²SCAN", "program": "The DFT code and BoltzTraP2 26.3.1", "known_error": "In our tests on 28 metals, its plasma frequencies missed the measured ones by 13% in the median and were mostly too high, most of all in the magnets Fe and FeSn, at 1.7 and 2.6 times the measured."}, "notes": ["BoltzTraP2 interpolated the bands from 420 irreducible k-points. The sums over the Fermi surface are at 300 K, without spin–orbit coupling. The plasma frequency is Drude's, unscreened. All electrons are taken to have one mean free path λ, which isn't calculated. Correlations that make electrons heavier are left out."], "values": {"plasma_frequency_eV": 2.95, "rms_fermi_velocity_1e5_m_per_s": 4.46, "resistivity_times_mean_free_path_1e-16_ohm_m2": 26.9, "lowest_plasma_frequency_eV": 1.67, "highest_plasma_frequency_eV": 4.33, "resistivity_times_mean_free_path_along_best_axis_1e-16_ohm_m2": 13.2, "resistivity_times_mean_free_path_along_worst_axis_1e-16_ohm_m2": 74.6}, "structure": {"origin_choice": 2, "cell": {"a": 4.484, "b": 13.63, "c": 10.59}, "sites": [["Sr", "2a", 0.25, 0.25, 0.2472], ["Sr", "4e", 0.25, 0.5838, 0.252], ["Pd", "2b", 0.25, 0.75, -0.007], ["Pd", "2b", 0.25, 0.75, 0.4964], ["Pd", "4e", 0.25, 0.0843, 1.0016], ["Pd", "4e", 0.25, 0.5632, 0.6077], ["Sb", "2a", 0.25, 0.25, 0.8671], ["Sb", "4e", 0.25, 0.1251, 0.5169], ["Sb", "4e", 0.25, 0.5796, 0.8617]], "relaxed_in": "r²SCAN", "starting_structure": "a calculated one from the Alexandria database"}, "ground_state": {"method": "r²SCAN", "program": "dft", "energy_above_hull_meV_per_atom": 10, "magnetic_order": "none"}, "notes_on_the_results": {"notes": ["The plasma frequency is 4.33 eV along a, 2.16 along b and 1.67 along c, with a root mean square of 2.95. On their own k-mesh, these sums have 0.39 states per eV and atom at the Fermi level.", "The resistivity times λ is 13.2 × 10⁻¹⁶ Ω m² along a, 44.9 along b and 74.6 along c, with a harmonic mean of 26.9."]}, "run_times": {"this_property": ["r²SCAN single point with band energies, 7 runs (28 atoms, 72 k-points): from 55 s (bands at 36 k-points) to 5.1 min (bands at 320 k-points) on 16 vCPUs (Intel Xeon), summing to 22 min.", "BoltzTraP2, band interpolation and Boltzmann transport, 4 runs (28 atoms): from 4 s (15 bands, 36 irreducible k-points) to 4 s (16 bands, 420 irreducible k-points) on 4 vCPUs, summing to 16 s.", "Together these used 6.0 vCPU-hours."]}}